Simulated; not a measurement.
{"formula": "Tb3WO6(BO3)", "space_group": "P6_3", "property": "relaxed structure and formation energy", "method": {"name": "r²SCAN", "program": "our DFT code", "known_error": "On compounds of trivalent lanthanides with 4f in the core in our tests, it missed measured volumes by 1.5% and five formation enthalpies by 0.1 eV per atom on average. Its competing phases and elements may have used any of our builds. Put on one zero, their energies agreed within 0.13 meV per atom in nine of ten, but about one magnetic run in fifty ended in another state."}, "notes": ["The values with spin–orbit coupling rest on a further run, with no atom moved. All the others leave it out. In our tests on six compounds, our DFT code and VASP differed by 0.01 eV per atom on average in the coupling's effect on the formation energy.", "The hull is built from a list of measured and predicted phases of these elements, in the same method. Most of those were relaxed by a learned potential and then loosely by DFT, which in a few left the potential's cell as it was.", "A label such as O1 counts that element's sites, in the structure's order.", "Our list of phases has no other structure of this formula, so none was compared.", "Tb is calculated as trivalent, with its 4f electrons held in the core, so their moment and levels are left out. Its PAW file is pslibrary's, regenerated with an added f projector that was set by agreement with VASP.", "Holding 4f in the core leaves false steps in formation energy from one lanthanide to the next. In our tests against measurement, and relative to La₂O₃, the sesquioxides in plain r²SCAN are bound too weakly by 0.4 eV for each Pr, 0.25 for Nd and 0.1 for Sm, and too strongly by up to 0.1 for Tb to Er and 0.2 for Tm. Gd's and Lu's, with 4f in the valence, are 0.15 and 0.2 too weak on that scale. The steps are smaller in alloys. The energy above the hull mostly cancels these steps. A frozen 4f shell overstates the lanthanides' contraction. In our r²SCAN tests against measured cells, insulators' volumes were typically 2% too large with Pr or Nd and 1 to 2% too small with Dy to Tm, against 0.5% too large with Y, La or Lu. Tb's filled 4f level can really lie above the anions' bands, and narrow the gap greatly. Tb₂O₃'s measured optical gap is 3.8 eV (quoted by Gillen et al., arXiv:1208.0503), while in our test HSE06 gave 5.1 with Tb's 4f shell frozen.", "The gap in r²SCAN is usually too narrow, unless a real 4f level lies inside it.", "Its values with spin–orbit coupling are our DFT code's without it, plus the changes that VASP finds in r²SCAN, since our DFT code can't add it with our PAW files that hold 4f electrons in the core."], "values": {"formation_energy_eV_per_atom": -3.351, "energy_above_hull_meV_per_atom": 3, "band_gap_eV": 3.81, "gap_is_direct": false, "least_direct_gap_eV": 3.86, "density_g_per_cm3": 8.11, "volume_Å3_per_atom": 11.92, "magnetic_order_without_4f_moments": "none", "formation_energy_with_spin_orbit_eV_per_atom": -3.335, "band_gap_with_spin_orbit_eV": 3.75, "least_direct_gap_with_spin_orbit_eV": 3.78, "dimensions_of_bonding": 3, "is_polar": true, "nearest_neighbours_Å": {"B–O": 1.37, "W–O": 1.87, "Tb–O": 2.26}, "neighbours": {"Tb": "8 O at 2.26 to 2.60 Å [1 more O at 3.33 Å]", "W": "6 O (3 at 1.87 and 3 at 1.98 Å)", "B": "3 O at 1.37 Å", "O1": "1 B at 1.37 Å and 3 Tb (1 at 2.32, 1 at 2.44 and 1 at 2.60 Å)", "O2": "1 W at 1.98 Å and 3 Tb (1 at 2.36, 1 at 2.44 and 1 at 2.50 Å)", "O3": "1 W at 1.87 Å and 2 Tb at 2.26 and 2.29 Å"}, "shortest_distances_of_other_pairs_Å": {"Tb–B": 2.89, "Tb–W": 3.44, "Tb–Tb": 3.84}, "lowest_mixture_of_other_formulas": [{"formula": "Tb2WO6", "space_group": "P2/c", "share_of_atoms": 0.643, "formation_energy_eV_per_atom": -3.334, "structure_is_from": "the Materials Project"}, {"formula": "TbBO3", "space_group": "C2/c", "share_of_atoms": 0.357, "formation_energy_eV_per_atom": -3.39, "structure_is_by_analogy": true}], "energy_above_that_mixture_meV_per_atom": 3}, "structure": {"cell": {"a": 8.478, "c": 5.363}, "sites": [["Tb", "6c", 0.0833, 0.358, 0], ["W", "2b", "1/3", "2/3", 0.458], ["B", "2a", 0, 0, 0.3368], ["O", "6c", 0.0523, 0.181, 0.3462], ["O", "6c", 0.1337, 0.619, 0.2245], ["O", "6c", 0.1977, 0.7315, 0.6653]], "relaxed_in": "r²SCAN", "before_relaxation": {"source": "a calculated one from the Materials Project", "space_group": "P6_3", "cell": {"a": 8.598, "c": 5.424}, "sites": [["Tb", "6c", 0.0794, 0.356, 0], ["W", "2b", "1/3", "2/3", 0.4568], ["B", "2a", 0, 0, 0.3289], ["O", "6c", 0.0565, 0.1809, 0.3379], ["O", "6c", 0.1308, 0.6134, 0.2263], ["O", "6c", 0.202, 0.7398, 0.6653]]}}, "notes_on_the_results": {"notes": ["DFT reaches this structure both by itself and after a learned potential has taken the relaxation's first steps. No distortion of lower symmetry was looked for, except any that an order of spins or orbitals brings, so the crystal may be unstable against one.", "Through its 8 O, Tb shares edges with 4 Tb, 2 W and 1 B, and corners with 6 Tb, 1 W and 1 B. Through its 6 O, W shares edges with 6 Tb, and corners with 3 Tb. Through its 3 O, B shares edges with 3 Tb, and corners with 3 Tb.", "The formation energy is relative to hcp Tb (taken without spin, though weak 5d moments would lower that metal by about 20 meV per atom in r²SCAN with 4f frozen), bcc W, α-rhombohedral B and O₂ molecules.", "The relaxed crystal is itself among the listed phases, one from the Materials Project, and the Materials Project or the COD lists a sample in its space group.", "No moments survive from a start with parallel spins.", "The band gap is indirect, from M to Γ. The least direct gap lies at a point near k = (0, 0, 0.04). Here k is in the reciprocal axes of the conventional cell.", "In VASP's r²SCAN, the gap with spin–orbit coupling is 3.75 eV, against 3.81 eV without it."]}, "run_times": {"relaxation_and_ground_state": ["The learned potential PET-OMat, first guess at the structure, which DFT may not use (28 atoms): 19 s on 4 vCPUs (AMD EPYC).", "Our DFT code, r²SCAN single point, 2 runs (28 atoms, 45 k-points, spin-polarised): 37 to 40 s each on 4 vCPUs (AMD EPYC).", "Our DFT code, r²SCAN single point (28 atoms, 175 k-points): 13 s on 16 vCPUs (AMD EPYC).", "Our DFT code, r²SCAN relaxation, 2 runs (28 atoms): 12 s (36 k-points, 6 steps) and 15 s (45 k-points, 8 steps) on 16 vCPUs (AMD EPYC).", "Our DFT code, r²SCAN single point with band energies, 2 runs (28 atoms, 45 k-points): 13 s (bands at 24 k-points) and 18 s (bands at 53 k-points) on 16 vCPUs (AMD EPYC).", "Our DFT code, r²SCAN single point with band energies (28 atoms, 45 k-points, bands at 6 k-points): 26 s on 4 vCPUs (AMD EPYC)."]}}